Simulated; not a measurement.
{"formula": "Ga(SO4)F", "space_group": "C2/c", "property": "Bader charges", "method": {"name": "r²SCAN, with Bader's analysis of the density", "program": "our DFT code", "known_error": "In our tests on over 100 crystals, our DFT code's and VASP's mean charges of an element differed by 0.01 e in the median, and by about 0.3 e at most, in perchlorates, where our DFT code's match a calculation with all the electrons."}, "notes": ["A Bader charge is not an oxidation state: in a salt it's usually smaller, and in an alloy it also counts how the atoms share the space.", "Our own script averages the atoms' charges, and gives any maximum of the density on a bond between two like atoms of a non-metal or metalloid to those atoms.", "The remaining notes are on the crystal's structure and ground state.", "The gap in r²SCAN is typically 20 to 30% too narrow, by our tests."], "values": {"mean_charges_e": {"Ga": 2.2, "S": 4.15, "O": -1.4, "F": -0.75}, "mean_basin_volumes_Å3": {"Ga": 6.5, "S": 3.3, "O": 13.9, "F": 13.2}}, "structure": {"cell": {"a": 7.17, "b": 7.021, "c": 7.179, "beta": 119.77}, "sites": [["Ga", "4c", 0.25, 0.25, 0], ["S", "4e", 0, 0.1336, 0.25], ["O", "8f", 0.0986, 0.261, 0.1606], ["O", "8f", 0.1662, 0.0156, 0.4229], ["F", "4e", 0, 0.6639, 0.25]], "relaxed_in": "r²SCAN", "starting_structure": "a calculated one, made by putting other elements into a structure from the Materials Project or the Crystallography Open Database and relaxing it with the learned potential PET-OMat"}, "ground_state": {"method": "r²SCAN", "program": "our DFT code", "energy_above_hull_meV_per_atom": 0, "magnetic_order": "none"}, "run_times": {"this_property": ["Our DFT code, r²SCAN single point with Bader charges (14 atoms, 243 k-points): 19 s on 4 vCPUs (AMD EPYC)."]}}